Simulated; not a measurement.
{"formula": "Rb3PmTb2Se6", "space_group": "C2/m", "property": "relaxed structure and formation energy", "method": {"name": "r²SCAN+rVV10", "program": "our DFT code"}, "notes": ["A learned potential took the relaxation's first steps, and DFT finished it. No distortion of lower symmetry was looked for, except any that an order of spins or orbitals brings, so the crystal may be unstable against one.", "The hull is built from a list of measured and predicted phases of these elements, in the same method. Most of those were relaxed by a learned potential and then loosely by DFT, which in a few left the potential's cell as it was.", "The density takes Pm's mass number as 145.", "A label such as Rb1 counts that element's sites, in the structure's order.", "The formation energy is relative to bcc Rb, double hcp Pm, hcp Tb (taken without spin, though weak 5d moments would lower that metal by about 20 meV per atom in r²SCAN with 4f frozen) and trigonal Se.", "Our list of phases has no other structure of this formula, so none was compared.", "Pm and Tb are calculated as trivalent, with their 4f electrons held in the core, so those moments and levels are left out. Their PAW files are pslibrary's, regenerated with an added f projector that was set by agreement with VASP.", "Holding 4f in the core leaves false steps in formation energy from one lanthanide to the next. The energy above the hull mostly cancels these steps. A frozen 4f shell overstates the lanthanides' contraction. In our r²SCAN tests against measured cells, insulators' volumes were typically 2% too large with Pr or Nd and 1 to 2% too small with Dy to Tm, against 0.5% too large with Y, La or Lu.", "Promethium has no stable isotope, so this crystal is radioactive.", "The gap in r²SCAN+rVV10 is usually too narrow, but the 4f levels that are left out, above all Pr's and Tb's, can really lie inside a wide gap, and make the real one narrower still."], "structure": {"cell": {"a": 7.344, "b": 12.72, "c": 8.272, "beta": 107.22}, "sites": [["Rb", "2a", 0, 0, 0], ["Rb", "4g", 0, 0.3347, 0], ["Pm", "2d", 0, 0.5, 0.5], ["Tb", "4h", 0, 0.1668, 0.5], ["Se", "4i", 0.2275, 0, 0.6992], ["Se", "8j", 0.236, 0.3306, 0.6997]], "relaxed_in": "r²SCAN+rVV10", "before_relaxation": {"source": "a calculated one from the Alexandria database", "space_group": "C2/m", "cell": {"a": 7.429, "b": 12.867, "c": 8.381, "beta": 107.2}, "sites": [["Rb", "2a", 0, 0, 0], ["Rb", "4g", 0, 0.3342, 0], ["Pm", "2d", 0, 0.5, 0.5], ["Tb", "4h", 0, 0.1668, 0.5], ["Se", "4i", 0.2273, 0, 0.6973], ["Se", "8j", 0.2351, 0.3308, 0.6975]]}}, "values": {"formation_energy_eV_per_atom": -2.037, "energy_above_hull_meV_per_atom": 1, "band_gap_eV": 2.2, "gap_is_direct": false, "least_direct_gap_eV": 2.64, "density_g_per_cm3": 5.37, "volume_Å3_per_atom": 30.75, "magnetic_order_without_4f_moments": "none", "dimensions_of_bonding": 3, "is_polar": false, "nearest_neighbours_Å": {"Tb–Se": 2.89, "Pm–Se": 2.94, "Rb–Se": 3.38}, "neighbours": {"Rb1": "6 Se (2 at 3.38 and 4 at 3.42 Å) [RbSe₆ octahedron, angles 76 to 104°]", "Rb2": "6 Se (2 at 3.39 and 4 at 3.42 Å) [RbSe₆ octahedron, angles 76 to 104°]", "Pm": "6 Se (2 at 2.94 and 4 at 2.95 Å) [PmSe₆ octahedron, angles 86 to 94°]", "Tb": "6 Se (4 at 2.89 and 2 at 2.90 Å) [TbSe₆ octahedron, angles 86 to 93°]", "Se1": "2 Tb at 2.89 Å, 1 Pm at 2.94 Å and 3 Rb (1 at 3.38 and 2 at 3.42 Å)", "Se2": "2 Tb at 2.89 and 2.90 Å, 1 Pm at 2.95 Å and 3 Rb (1 at 3.39 and 2 at 3.42 Å)"}, "lowest_mixture_of_other_formulas": [{"formula": "RbTbSe2", "space_group": "R-3m", "share_of_atoms": 0.667, "formation_energy_eV_per_atom": -2.043, "structure_is_from": "the Materials Project"}, {"formula": "RbPmSe2", "space_group": "R-3m", "share_of_atoms": 0.333, "formation_energy_eV_per_atom": -2.03, "structure_is_by_analogy": true}], "energy_above_that_mixture_meV_per_atom": 1}, "notes_on_the_results": {"notes": ["Through its 6 Se, Pm shares edges with 6 Tb. Through its 6 Se, Tb shares edges with 3 Pm and 3 Tb. That count leaves out Rb.", "No moments survive from a start with parallel spins.", "The band gap is indirect, from Γ to the zone-boundary point k = (0, 1, 0). The least direct gap lies at a point near k = (0, 0.89, 0). Here k is in the reciprocal axes of the conventional cell."], "on_the_method": {"known_error": "On compounds with a large volume per atom in our tests, it missed measured formation enthalpies by 0.06 eV per atom and volumes by 1.7% on average. Its competing phases and elements may have used any of our builds. Put on one zero, their energies agreed within 0.13 meV per atom in nine of ten, but about one magnetic run in fifty ended in another state."}}, "run_times": {"relaxation_and_ground_state": ["The learned potential PET-OMat, first guess at the structure, which DFT may not use (12 atoms): 12 s on 4 vCPUs (AMD EPYC).", "Our DFT code, r²SCAN+rVV10 single point (12 atoms, 3×3×3 k-mesh, spin-polarised): 53 s on 4 vCPUs (Intel Xeon).", "Our DFT code, r²SCAN+rVV10 single point (12 atoms, 5×5×5 k-mesh): 22 s on 16 vCPUs (Intel Xeon).", "Our DFT code, r²SCAN+rVV10 relaxation (12 atoms, 3×3×3 k-mesh, 5 steps): 6 s on 16 vCPUs (AMD EPYC).", "Our DFT code, r²SCAN+rVV10 single point with band energies, 3 runs (12 atoms, 3×3×3 k-mesh): from 9 s (bands at 36 k-points) to 17 s (bands at 68 k-points) on 16 vCPUs (Intel Xeon), summing to 41 s.", "Together these used 23 vCPU-minutes."]}}